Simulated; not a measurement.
{"formula": "NaCd2CrF8", "space_group": "Cmmm", "property": "electric field gradients and quadrupole couplings", "method": {"name": "r²SCAN+U (U = 1 eV on Cr)", "program": "dft", "known_error": "In our tests on 74 crystals, none a known magnet or with a U, 83 quadrupole couplings lay typically 10% from the measured ones, but small ones can be far off, and in four salts with nearly degenerate d orbitals Fe's Mössbauer splittings were mostly 1.6 to 3 times too large."}, "notes": ["The gradients are for atoms at rest. Vzz is the tensor's principal value of largest size. A coupling is the size of eQVzz/h, for the isotope's tabulated quadrupole moment Q (Stone, IAEA, INDC(NDS)-0833, 2021). A site's number counts its element's sites in the structure's order.", "The gradients are those of the magnetic state, whose order, uneven filling of the orbitals or slight distortion can give a site a gradient or an asymmetry that the structure's symmetry forbids. Where it makes a site's atoms differ, the largest is given. An NQR line leaves out the hyperfine field of that order, which would split it.", "The remaining notes are on the crystal's structure and ground state.", "In our tests on five chlorides and bromides, the gap in r²SCAN with a U was up to 1.5 eV too narrow. We have tested no fluoride, whose gap may be several eV too narrow.", "r²SCAN+U can choose the wrong magnetic order, or give one to a crystal that really has none."], "caution": "Some of these results are doubtful; see the notes after them.", "structure": {"cell": {"a": 6.967, "b": 7.003, "c": 6.829}, "sites": [["Na", "2a", 0, 0, 0], ["Cd", "4l", 0, 0.5, 0.2511], ["Cr", "2d", 0, 0, 0.5], ["F", "4g", 0.3067, 0, 0], ["F", "4h", 0.2793, 0, 0.5], ["F", "8n", 0, 0.1849, 0.2942]], "relaxed_in": "r²SCAN+U (U = 1 eV on Cr)", "starting_structure": "a calculated one from the Alexandria database"}, "values": {"sites": {"Na": {"Vzz_1e21_V_per_m2": -2.01, "asymmetry": 0.73, "Vzz_axis": "along a (towards a neighbouring F)", "isotope": "23Na", "quadrupole_coupling_size_MHz": 5.06, "highest_NQR_line_MHz": 2.74}, "Cd": {"Vzz_1e21_V_per_m2": -3.64, "asymmetry": 0.55}, "Cr": {"Vzz_1e21_V_per_m2": 2.3, "asymmetry": 0.39, "isotope": "53Cr", "quadrupole_coupling_size_MHz": 8.34, "highest_NQR_line_MHz": 4.27}, "F1": {"Vzz_1e21_V_per_m2": 5.33, "asymmetry": 0.97}, "F2": {"Vzz_1e21_V_per_m2": 9.21, "asymmetry": 0.84}, "F3": {"Vzz_1e21_V_per_m2": 9.91, "asymmetry": 0.35}}}, "ground_state": {"method": "r²SCAN+U", "program": "dft", "energy_above_hull_meV_per_atom": 32, "magnetic_order": "ferromagnetic", "kind_of_order_is_decided_in_this_method": false}, "notes_on_the_results": {"notes": ["Where the asymmetry is near 1, Vzz's sign and axis say little.", "The remaining notes are on the crystal's structure and ground state.", "The magnetic order is undecided, since the lowest states are too close to rank with confidence.", "The gap depends on the order: in r²SCAN+U and on the same k-points, another state, with opposed spins and no net moment, has a gap that is 0.08 eV wider."]}, "run_times": {"this_property": ["r²SCAN+U single point with electric field gradients (12 atoms, 256 k-points, spin-polarised): 23 s on 4 vCPUs (AMD EPYC)."]}}